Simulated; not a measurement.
{"formula": "RbKTl2Br4", "space_group": "P2/m", "property": "relaxed structure and formation energy", "method": {"name": "r²SCAN+rVV10", "program": "our DFT code"}, "notes": ["A learned potential took the relaxation's first steps, and DFT finished it. No distortion of lower symmetry was looked for, except any that an order of spins or orbitals brings, so the crystal may be unstable against one.", "The values with spin–orbit coupling rest on a further run, with no atom moved. All the others leave it out. In our tests on six compounds, our DFT code and VASP differed by 0.01 eV per atom on average in the coupling's effect on the formation energy.", "The hull is built from a list of measured and predicted phases of these elements, in the same method. Most of those were relaxed by a learned potential and then loosely by DFT, which in a few left the potential's cell as it was.", "Without spin–orbit coupling, which lowers free atoms of Tl, Pb, Bi and Po, the cohesive energy is too high.", "A label such as Tl1 counts that element's sites, in the structure's order.", "The formation energy is relative to bcc Rb, bcc K, hcp Tl and solid Br₂.", "Our list of phases has no other structure of this formula, so none was compared.", "Without spin–orbit coupling, the gap in r²SCAN+rVV10 of a halide of Tl or Pb is typically about 10% too narrow.", "With spin–orbit coupling a gap in r²SCAN+rVV10 is usually too narrow, so it needn't be nearer the real one than the gap without."], "values": {"formation_energy_eV_per_atom": -1.444, "energy_above_hull_meV_per_atom": 24, "cohesive_energy_eV_per_atom": 2.99, "band_gap_eV": 3.56, "gap_is_direct": true, "least_direct_gap_eV": 3.56, "density_g_per_cm3": 4.8, "volume_Å3_per_atom": 36.86, "magnetic_order": "none", "formation_energy_with_spin_orbit_eV_per_atom": -1.4, "band_gap_with_spin_orbit_eV": 3.33, "least_direct_gap_with_spin_orbit_eV": 3.33, "dimensions_of_bonding": 3, "is_polar": false, "nearest_neighbours_Å": {"K–Br": 3.3, "Tl–Br": 3.3, "Rb–Br": 3.36}, "neighbours": {"Rb": "6 Br at 3.36 Å [RbBr₆ octahedron]", "K": "6 Br at 3.30 Å [KBr₆ octahedron]", "Tl1": "6 Br at 3.36 Å [TlBr₆ octahedron]", "Tl2": "6 Br at 3.30 Å [TlBr₆ octahedron]", "Br1": "2 K at 3.30 Å, 3 Tl (1 at 3.30 and 2 at 3.36 Å) and 1 Rb at 3.36 Å", "Br2": "1 K at 3.30 Å, 3 Tl (2 at 3.30 and 1 at 3.36 Å) and 2 Rb at 3.36 Å"}, "lowest_mixture_of_other_formulas": [{"formula": "TlBr", "space_group": "Pm-3m", "share_of_atoms": 0.5, "formation_energy_eV_per_atom": -0.954, "structure_is_from": "the Materials Project"}, {"formula": "KBr", "space_group": "Fm-3m", "share_of_atoms": 0.25, "formation_energy_eV_per_atom": -1.979, "structure_is_from": "the Materials Project"}, {"formula": "RbBr", "space_group": "Pm-3m", "share_of_atoms": 0.25, "formation_energy_eV_per_atom": -1.985, "structure_is_from": "the Materials Project"}], "energy_above_that_mixture_meV_per_atom": 24}, "structure": {"cell": {"a": 8.176, "b": 4.695, "c": 8.141, "beta": 109.34}, "sites": [["Rb", "1a", 0, 0, 0], ["K", "1f", 0, 0.5, 0.5], ["Tl", "1e", 0.5, 0.5, 0], ["Tl", "1g", 0.5, 0, 0.5], ["Br", "2m", 0.2479, 0, 0.7438], ["Br", "2n", 0.252, 0.5, 0.2564]], "relaxed_in": "r²SCAN+rVV10", "before_relaxation": {"source": "a calculated one from the Alexandria database", "space_group": "P2/m", "cell": {"a": 8.32, "b": 4.813, "c": 8.336, "beta": 109.49}, "sites": [["Rb", "1a", 0, 0, 0], ["K", "1f", 0, 0.5, 0.5], ["Tl", "1e", 0.5, 0.5, 0], ["Tl", "1g", 0.5, 0, 0.5], ["Br", "2m", 0.2489, 0, 0.7434], ["Br", "2n", 0.2531, 0.5, 0.2579]]}}, "notes_on_the_results": {"notes": ["Through its 6 Br, each Tl shares edges with 6 Tl. That count leaves out Rb and K.", "The RbBr in the mixture lies 3 meV per atom below its usual form, which is in space group Fm-3m (COD 9009737).", "No moments survive from a start with parallel spins.", "The band gap is direct, at the zone-boundary point k = (0.5, 0, 0). Here k is in the reciprocal axes of the conventional cell."], "on_the_method": {"known_error": "On compounds with a large volume per atom in our tests, it missed measured formation enthalpies by 0.06 eV per atom and volumes by 1.7% on average. Its competing phases and elements may have used any of our builds. Put on one zero, their energies agreed within 0.13 meV per atom in nine of ten, but about one magnetic run in fifty ended in another state."}}, "run_times": {"relaxation_and_ground_state": ["The learned potential PET-MAD, first guess at the structure, which DFT may not use (8 atoms): 11 s on 4 vCPUs (AMD EPYC).", "Our DFT code, r²SCAN+rVV10 single point, 2 runs (8 atoms): 9 s (24 k-points) and 16 s (32 k-points, spin-polarised) on 4 vCPUs (Intel Xeon).", "Our DFT code, r²SCAN+rVV10 relaxation (8 atoms, 32 k-points, 5 steps): 19 s on 4 vCPUs (Intel Xeon).", "Our DFT code, r²SCAN+rVV10 relaxation (8 atoms, 120 k-points, 3 steps): 11 s on 16 vCPUs (Intel Xeon).", "Our DFT code, r²SCAN+rVV10 single point with band energies (8 atoms, 32 k-points, bands at 97 k-points): 10 s on 16 vCPUs (Intel Xeon).", "Our DFT code, r²SCAN+rVV10 single point with band energies (8 atoms, 32 k-points, bands at 20 k-points): 10 s on 4 vCPUs (Intel Xeon).", "Our DFT code, r²SCAN+rVV10+SOC single point with band energies, 2 runs (8 atoms, 24 k-points): 10 s (bands at 11 k-points) and 13 s (with a search for the band edges over many further k-points) on 16 vCPUs (Intel Xeon).", "Together these used 16 vCPU-minutes."]}}